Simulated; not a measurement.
{"material": "amorphous SiO₂/largely crystalline HfO₂ with an oxide layer of 75% Lu and 25% Zr", "family": "dipole layers between amorphous silica and largely crystalline hafnia", "design": {"dopant": "Lu", "codopant": "Zr", "share": 25}, "added_cations_1e14_per_cm2": {"Lu": 5.44, "Zr": 1.81}, "method": "Learned potentials made this structure. NEP89 quenched the two films, and PET-MAD relaxed them, and then, with every mass set to 25 u, melted the middle of the stack at 5000 K, held it at 3200 K for 4.5 ps, cooled it to 1400 K in 9 ps and then to 100 K, and relaxed it. r²SCAN at 500 eV (PAW, Γ point, dipole correction) then relaxed it for up to 12 steps, towards 0.12 eV/Å. Atoms tagged 0 stayed where the potentials put them, and those tagged 2 moved as one body. The undoped stacks' and crystalline oxides' values were calculated beforehand in the DFT code, with the same PAW files. A threshold shift is the vacuum step of a blank, which is the same stack with a layer of HfO₂, less this stack's.", "check_against_measurements": "This method missed its check: for six elements, differences between mean shifts were 0.32 V off, where 0.25 was allowed and predicting no change gives 0.44. That supports a large change's direction, and not its size. The other quantities are unchecked. No measured shift was compared for Lu. No measured shift was compared for Zr.", "limits": "There is no silicon channel, gate metal or fixed charge, and the layer was put at the interface by hand. The potentials have no explicit long-range electrostatics. PET-MAD's energies favour large dipoles more than r²SCAN's do, so it probably exaggerates differences between layers. The slab's free faces can set its gap. The melt's height is fixed by an assumed volume for each oxide, which the added thickness mostly repeats.", "note": "This is one small glass. Its step scatters from glass to glass by 0.6 to 1.2 V, depending on the layer, so only the mean of many is a prediction. A state's shares are as the DFT code divides it among the atoms, and another division would give other shares.", "zero_of_the_shifts": "The blank only adds HfO₂ to HfO₂, which should shift nothing, yet its vacuum step lies 0.26 ± 0.05 V from that of the stack with no layer, for an unknown cause. So the zero of these shifts is unsure by about that much, and those from the blank were mostly more negative than the measured ones. This layer's mean shift is negative from the blank and positive from the stack with no layer, so the calculation doesn't show which way it moves a threshold.", "threshold_shift_of_all_cells_V": {"mean": -0.255, "standard_error": 0.071, "cells": 127, "mean_from_the_stack_with_no_layer": 0.009}, "r2SCAN": {"vacuum_step_hafnia_less_silica_eV": -1.477, "slab_gap_eV": 4.042, "highest_filled_state_shares": {"O": 0.96, "Si": 0.0, "Hf": 0.04, "Lu": 0.0, "Zr": 0.0}, "lowest_empty_state_shares": {"O": 0.34, "Si": 0.02, "Hf": 0.11, "Lu": 0.04, "Zr": 0.5}, "threshold_shift_V": -0.094, "largest_force_left_eV_per_angstrom": 0.098, "dopants": {"Lu": {"effective_coordination_number": 5.08, "oxygen_bond_angstrom": 2.215, "share_of_its_oxygens_on_Si": 0.73, "share_of_its_oxygens_on_Hf": 0.35}, "Zr": {"effective_coordination_number": 5.49, "oxygen_bond_angstrom": 2.106, "share_of_its_oxygens_on_Si": 0.54, "share_of_its_oxygens_on_Hf": 0.46}}, "Si_O_Si_bridges": 38, "oxygens_on_one_Si": 20, "O_O_bonds": 0}, "structure_from_the_learned_potentials": {"cell_angstrom": [10.5, 10.5, 29.0], "elements": "O Si Si O O Si Si O O Si O O O O O O Si Si O O O O O Si O O O O O Si O O Si Si Si O O O O O Si O Si O O Si O Si O O O O O O Si Si Si O Si O Si O O O O O Si Si Si O O O O O O O Hf O O Hf Hf O Hf O Hf O O Hf O O O Hf O O Hf O Hf O O Hf O O O O Hf O O O Hf Hf O O O Hf O Hf O Hf O O O Hf O Hf O Hf O O O Hf O O Hf O O Hf O Hf O O O Hf O O Lu O Zr Zr O O O Lu Lu O O Lu O Lu Lu O O O O O O", "tags": "011101101001001000001100111100000101100011010011010001100011010011011000122121121211212112122221111211222212211222212111211221121211122122112122111111111111111111111", "positions_angstrom": [[3.617, 1.126, 7.493], [1.091, 7.825, 11.486], [4.866, 5.657, 15.611], [7.58, 0.747, 9.922], [2.63, 7.328, 5.667], [6.912, 6.159, 12.011], [2.855, 2.075, 11.663], [6.095, 4.151, 5.904], [6.936, 4.86, 13.022], [1.507, 3.139, 6.289], [9.418, 0.23, 6.12], [10.089, 7.452, 11.028], [2.141, 4.634, 6.05], [0.182, 6.115, 6.112], [6.072, 2.867, 10.268], [10.441, 2.784, 5.957], [6.279, 2.517, 6.094], [1.749, 6.162, 6.443], [7.219, 9.412, 6.972], [8.988, 1.961, 8.043], [4.246, 9.538, 13.439], [2.045, 4.801, 14.446], [2.459, 2.173, 5.393], [8.832, 9.543, 7.073], [8.001, 6.021, 10.856], [4.343, 8.768, 10.955], [4.523, 1.435, 14.495], [2.113, 0.692, 14.536], [9.32, 8.074, 6.677], [2.61, 7.685, 8.762], [4.846, 8.746, 6.433], [6.202, 2.205, 7.693], [6.778, 5.261, 6.894], [3.639, 0.105, 14.614], [9.443, 6.507, 7.048], [10.099, 0.972, 10.55], [7.409, 2.047, 12.307], [1.699, 2.822, 7.884], [9.465, 6.393, 8.68], [7.808, 2.2, 5.642], [7.823, 0.391, 14.642], [5.581, 6.571, 11.183], [3.26, 8.761, 6.21], [10.36, 4.856, 10.684], [5.09, 1.649, 5.377], [9.194, 1.832, 6.418], [2.776, 1.983, 10.063], [4.28, 10.079, 11.857], [9.324, 9.931, 8.572], [7.253, 7.275, 13.207], [3.969, 6.852, 9.076], [2.619, 8.9, 7.688], [6.53, 4.688, 8.394], [1.902, 8.184, 10.118], [6.701, 1.536, 10.991], [3.077, 2.262, 8.52], [6.088, 8.315, 7.34], [6.265, 6.781, 6.849], [9.508, 6.128, 10.264], [3.895, 2.966, 12.495], [3.602, 1.123, 5.862], [2.888, 0.435, 11.92], [8.343, 5.433, 6.549], [1.749, 6.509, 8.05], [1.044, 9.005, 12.576], [5.386, 0.62, 11.385], [5.746, 3.326, 8.771], [9.085, 0.86, 9.308], [5.041, 7.6, 10.06], [5.972, 8.356, 8.972], [3.092, 10.142, 5.36], [4.138, 3.494, 8.62], [6.669, 1.198, 17.945], [0.24, 7.915, 21.617], [0.288, 9.666, 23.572], [8.903, 7.073, 16.022], [1.654, 9.664, 22.097], [4.281, 6.037, 19.623], [6.657, 2.72, 20.072], [6.903, 2.658, 22.115], [7.76, 6.029, 17.62], [5.492, 0.912, 21.627], [0.287, 0.745, 15.943], [6.683, 4.279, 17.853], [9.495, 4.409, 23.207], [1.397, 6.575, 16.384], [8.347, 9.662, 23.637], [0.219, 4.41, 19.481], [9.692, 6.033, 18.262], [8.014, 4.408, 21.828], [1.376, 2.801, 19.972], [6.903, 6.159, 22.115], [3.09, 9.662, 23.631], [8.349, 6.162, 23.637], [1.654, 2.664, 22.094], [6.404, 9.72, 19.742], [5.542, 7.746, 19.474], [7.44, 9.724, 15.85], [0.938, 9.266, 16.135], [6.906, 9.66, 22.111], [1.458, 0.805, 17.623], [4.025, 8.191, 18.286], [5.533, 2.658, 23.588], [5.487, 4.407, 21.629], [1.653, 6.164, 22.097], [2.769, 7.915, 21.813], [9.365, 9.098, 18.348], [8.018, 7.91, 21.824], [9.493, 7.911, 23.207], [5.54, 4.406, 19.534], [6.866, 6.114, 19.782], [5.489, 7.903, 21.628], [8.348, 2.658, 23.64], [9.495, 0.911, 23.206], [5.534, 6.156, 23.588], [10.439, 7.857, 17.277], [0.238, 4.413, 21.615], [5.434, 1.151, 19.539], [9.086, 0.937, 16.998], [6.439, 6.203, 15.788], [0.29, 2.664, 23.572], [2.521, 2.384, 18.351], [9.396, 3.355, 18.352], [4.236, 4.412, 23.209], [5.532, 9.66, 23.578], [2.686, 6.366, 18.337], [7.38, 1.91, 15.161], [2.771, 0.912, 21.811], [9.462, 0.416, 14.253], [4.236, 7.911, 23.209], [4.226, 2.9, 19.318], [3.88, 9.65, 15.902], [7.683, 9.859, 17.852], [2.767, 4.416, 21.813], [0.289, 6.162, 23.573], [7.965, 2.686, 17.157], [0.242, 0.918, 21.615], [4.238, 0.911, 23.208], [6.869, 7.89, 17.904], [3.671, 0.472, 18.774], [8.02, 0.91, 21.82], [2.693, 9.62, 17.587], [3.091, 2.663, 23.624], [3.09, 6.165, 23.628], [2.217, 6.961, 14.402], [10.002, 5.306, 13.949], [8.206, 5.816, 14.522], [2.892, 2.931, 14.74], [0.755, 2.659, 15.477], [4.791, 4.222, 14.861], [6.88, 10.178, 13.563], [5.978, 2.86, 13.603], [0.829, 4.61, 12.458], [1.527, 5.937, 19.95], [1.578, 8.164, 18.471], [0.333, 4.647, 16.078], [1.601, 4.352, 17.919], [6.036, 8.51, 14.562], [0.326, 0.49, 12.42], [1.417, 2.478, 12.368], [1.78, 6.563, 12.304], [4.296, 6.906, 14.667], [8.51, 4.43, 16.052], [3.309, 2.703, 16.578], [4.081, 5.629, 17.006]]}, "structure_after_r2SCAN": {"cell_angstrom": [10.5, 10.5, 29.0], "elements": "O Si Si O O Si Si O O Si O O O O O O Si Si O O O O O Si O O O O O Si O O Si Si Si O O O O O Si O Si O O Si O Si O O O O O O Si Si Si O Si O Si O O O O O Si Si Si O O O O O O O Hf O O Hf Hf O Hf O Hf O O Hf O O O Hf O O Hf O Hf O O Hf O O O O Hf O O O Hf Hf O O O Hf O Hf O Hf O O O Hf O Hf O Hf O O O Hf O O Hf O O Hf O Hf O O O Hf O O Lu O Zr Zr O O O Lu Lu O O Lu O Lu Lu O O O O O O", "tags": "011101101001001000001100111100000101100011010011010001100011010011011000122121121211212112122221111211222212211222212111211221121211122122112122111111111111111111111", "positions_angstrom": [[3.617, 1.126, 7.493], [1.144, 7.746, 11.465], [4.938, 5.648, 15.551], [7.586, 0.732, 9.891], [2.63, 7.328, 5.667], [6.922, 6.129, 11.959], [2.882, 2.02, 11.638], [6.095, 4.151, 5.904], [6.986, 4.842, 12.974], [1.507, 3.139, 6.289], [9.418, 0.23, 6.12], [10.134, 7.379, 11.04], [2.141, 4.634, 6.05], [0.182, 6.115, 6.112], [6.075, 2.854, 10.262], [10.441, 2.784, 5.957], [6.279, 2.517, 6.094], [1.749, 6.162, 6.443], [7.219, 9.412, 6.972], [8.988, 1.961, 8.043], [4.309, 9.528, 13.412], [2.115, 4.782, 14.365], [2.459, 2.173, 5.393], [8.832, 9.543, 7.073], [8.015, 6.0, 10.816], [4.37, 8.727, 10.96], [4.622, 1.425, 14.459], [2.208, 0.677, 14.488], [9.32, 8.074, 6.677], [2.61, 7.685, 8.762], [4.846, 8.746, 6.433], [6.202, 2.205, 7.693], [6.778, 5.261, 6.894], [3.734, 0.104, 14.582], [9.443, 6.507, 7.048], [10.119, 0.935, 10.537], [7.462, 2.033, 12.256], [1.699, 2.822, 7.884], [9.465, 6.393, 8.68], [7.808, 2.2, 5.642], [7.898, 0.358, 14.542], [5.583, 6.504, 11.134], [3.26, 8.761, 6.21], [10.354, 4.788, 10.648], [5.09, 1.649, 5.377], [9.194, 1.832, 6.418], [2.782, 1.936, 10.047], [4.32, 10.05, 11.831], [9.324, 9.931, 8.572], [7.261, 7.265, 13.128], [3.969, 6.852, 9.076], [2.619, 8.9, 7.688], [6.53, 4.688, 8.394], [1.905, 8.212, 10.107], [6.721, 1.522, 10.961], [3.077, 2.262, 8.52], [6.088, 8.315, 7.34], [6.265, 6.781, 6.849], [9.524, 6.082, 10.247], [3.918, 2.914, 12.468], [3.602, 1.123, 5.862], [2.906, 0.376, 11.881], [8.343, 5.433, 6.549], [1.749, 6.509, 8.05], [1.121, 8.872, 12.622], [5.403, 0.609, 11.356], [5.746, 3.326, 8.771], [9.093, 0.856, 9.298], [5.054, 7.574, 10.046], [5.972, 8.356, 8.972], [3.092, 10.142, 5.36], [4.138, 3.494, 8.62], [6.76, 1.223, 17.828], [0.333, 7.949, 21.486], [0.382, 9.7, 23.441], [8.974, 7.102, 15.918], [1.748, 9.699, 21.966], [4.368, 6.071, 19.558], [6.748, 2.755, 19.944], [6.997, 2.692, 21.985], [7.828, 6.057, 17.514], [5.586, 0.947, 21.496], [0.37, 0.738, 15.87], [6.809, 4.279, 17.748], [9.588, 4.443, 23.077], [1.485, 6.562, 16.296], [8.441, 9.696, 23.506], [0.322, 4.428, 19.358], [9.769, 6.037, 18.14], [8.108, 4.442, 21.698], [1.456, 2.817, 19.858], [6.997, 6.193, 21.984], [3.184, 9.697, 23.501], [8.442, 6.196, 23.506], [1.748, 2.698, 21.964], [6.506, 9.745, 19.627], [5.626, 7.771, 19.353], [7.511, 9.729, 15.769], [1.031, 9.261, 16.045], [7.0, 9.694, 21.98], [1.528, 0.804, 17.543], [4.1, 8.195, 18.185], [5.627, 2.692, 23.457], [5.581, 4.442, 21.498], [1.747, 6.199, 21.966], [2.863, 7.949, 21.682], [9.449, 9.086, 18.253], [8.111, 7.944, 21.693], [9.587, 7.945, 23.076], [5.613, 4.431, 19.398], [6.953, 6.137, 19.641], [5.582, 7.938, 21.498], [8.441, 2.692, 23.51], [9.589, 0.945, 23.075], [5.628, 6.19, 23.457], [10.524, 7.855, 17.182], [0.331, 4.447, 21.485], [5.528, 1.18, 19.414], [9.171, 0.926, 16.916], [6.51, 6.207, 15.69], [0.384, 2.698, 23.442], [2.61, 2.379, 18.254], [9.583, 3.382, 18.101], [4.33, 4.446, 23.078], [5.626, 9.694, 23.447], [2.784, 6.375, 18.246], [7.479, 1.886, 15.058], [2.865, 0.946, 21.68], [9.541, 0.368, 14.18], [4.33, 7.945, 23.078], [4.318, 2.916, 19.196], [3.988, 9.66, 15.867], [7.78, 9.882, 17.765], [2.861, 4.451, 21.682], [0.383, 6.196, 23.443], [8.061, 2.694, 17.024], [0.336, 0.952, 21.484], [4.331, 0.945, 23.077], [6.93, 7.918, 17.771], [3.752, 0.484, 18.685], [8.114, 0.944, 21.69], [2.763, 9.624, 17.51], [3.184, 2.697, 23.493], [3.184, 6.199, 23.498], [2.246, 6.959, 14.302], [10.107, 5.37, 13.87], [8.304, 5.846, 14.423], [2.949, 2.928, 14.651], [0.816, 2.645, 15.384], [4.845, 4.229, 14.781], [6.972, 10.118, 13.468], [6.047, 2.85, 13.564], [0.882, 4.545, 12.392], [1.612, 5.953, 19.834], [1.657, 8.159, 18.377], [0.38, 4.617, 16.028], [1.718, 4.368, 17.824], [6.089, 8.492, 14.527], [0.406, 0.394, 12.373], [1.448, 2.409, 12.351], [1.882, 6.465, 12.184], [4.323, 6.905, 14.653], [8.575, 4.436, 15.902], [3.372, 2.687, 16.483], [4.24, 5.58, 16.993]]}, "run_times": ["melt and quench of 2 cells with the learned potential PET-MAD, 64 runs (165 atoms): 2,137 to 4,841 s each on 4 vCPUs (AMD EPYC, Intel Xeon).", "r²SCAN relaxation, 127 runs (165 atoms): 140 to 736 s each on 16 vCPUs (AMD EPYC, Intel Xeon).", "HSE06 single point, 4 runs (165 atoms): 404 to 910 s each on 16 vCPUs (AMD EPYC, Intel Xeon)."]}